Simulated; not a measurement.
{"formula": "Ca3(AsO4)2", "space_group": "C2/m", "property": "Bader charges", "method": {"name": "r²SCAN, with Bader's analysis of the density", "program": "our DFT code", "known_error": "In our tests on over 100 crystals, our DFT code's and VASP's mean charges of an element differed by 0.01 e in the median, and by about 0.3 e at most, in perchlorates, where our DFT code's match a calculation with all the electrons."}, "notes": ["Sites are numbered by element in the order of the structure's list, and are given only where an element's atoms differ by 0.05 e or more.", "A Bader charge is not an oxidation state: in a salt it's usually smaller, and in an alloy it also counts how the atoms share the space.", "Our own script averages the atoms' charges, and gives any maximum of the density on a bond between two like atoms of a non-metal or metalloid to those atoms.", "The remaining notes are on the crystal's structure and ground state.", "The gap in r²SCAN is typically 20 to 30% too narrow, by our tests."], "structure": {"cell": {"a": 9.881, "b": 6.742, "c": 5.748, "beta": 113.12}, "sites": [["Ca", "2a", 0, 0, 0], ["Ca", "4h", 0, 0.2731, 0.5], ["As", "4i", 0.3154, 0, 0.8696], ["O", "4i", 0.1254, 0, 0.7336], ["O", "4i", 0.3602, 0, 0.1852], ["O", "8j", 0.1302, 0.292, 0.2328]], "relaxed_in": "r²SCAN", "starting_structure": "a calculated one from the Alexandria database"}, "values": {"mean_charges_e": {"Ca": 1.64, "As": 2.81, "O": -1.32}, "charges_of_unlike_sites_e": {"O1": -1.36, "O2": -1.31, "O3": -1.3}, "mean_basin_volumes_Å3": {"Ca": 12.0, "As": 7.6, "O": 15.6}}, "ground_state": {"method": "r²SCAN", "program": "our DFT code", "energy_above_hull_meV_per_atom": 54, "magnetic_order": "none"}, "notes_on_the_results": {"notes": ["The remaining notes are on the crystal's structure and ground state.", "The crystal lies 54 meV per atom above another structure of this formula, one from the Materials Project in space group R3."]}, "run_times": {"this_property": ["Our DFT code, r²SCAN single point with Bader charges (13 atoms, 252 k-points): 22 s on 4 vCPUs (AMD EPYC)."]}}